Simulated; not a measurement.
{"formula": "Mn6BP", "space_group": "C2", "property": "Bader charges", "method": {"name": "r²SCAN, with Bader's analysis of the density", "program": "our DFT code", "known_error": "In our tests on over 100 crystals, our DFT code's and VASP's mean charges of an element differed by 0.01 e in the median, and by about 0.3 e at most, in perchlorates, where our DFT code's match a calculation with all the electrons."}, "notes": ["Sites are numbered by element in the order of the structure's list, and are given only where an element's atoms differ by 0.05 e or more.", "A Bader charge is not an oxidation state: in a salt it's usually smaller, and in an alloy it also counts how the atoms share the space.", "Our own script averages the atoms' charges, and gives any maximum of the density on a bond between two like atoms of a non-metal or metalloid to those atoms.", "Electrons between the atoms, as in an electride, count as an atom's unless the density has a maximum there.", "The remaining notes are on the crystal's structure and ground state.", "r²SCAN can give a metal moments that are too large, or that the real one lacks, and can choose the wrong order.", "r²SCAN's large moments on Mn made several metals' volumes over 5% too large in our tests."], "structure": {"cell": {"a": 12.853, "b": 4.452, "c": 8.982, "beta": 133.79}, "sites": [["Mn", "4c", 0.0326, 0, 0.3899], ["Mn", "4c", 0.0749, 0.239, 0.9557], ["Mn", "4c", 0.104, 0.7586, 0.1921], ["Mn", "4c", 0.1316, 0.4891, 0.657], ["Mn", "4c", 0.163, 0.7383, 0.9453], ["Mn", "4c", 0.2126, 0.2596, 0.3886], ["B", "4c", 0.047, 0.5127, 0.3452], ["P", "4c", 0.2039, 0.99, 0.7524]], "relaxed_in": "r²SCAN", "starting_structure": "a calculated one from the Materials Project"}, "values": {"mean_charges_e": {"Mn": 0.4, "B": -1.13, "P": -1.27}, "charges_of_unlike_sites_e": {"Mn1": 0.46, "Mn2": 0.41, "Mn3": 0.37, "Mn4": 0.58, "Mn5": 0.25, "Mn6": 0.34}, "mean_basin_volumes_Å3": {"Mn": 11.2, "B": 10.7, "P": 15.1}}, "ground_state": {"method": "r²SCAN", "program": "our DFT code", "energy_above_hull_meV_per_atom": 69, "magnetic_order": "antiferromagnetic"}, "run_times": {"this_property": ["Our DFT code, r²SCAN single point with Bader charges (32 atoms, 270 k-points, spin-polarised): 6.3 min on 16 vCPUs (AMD EPYC)."]}}